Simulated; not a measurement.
{"formula": "K2NaNpBr6", "space_group": "P2_1/c", "property": "band gap", "method": {"name": "HSE06, without phonons or spin–orbit coupling", "program": "dft", "known_error": "We have no test on such magnets, and in our tests on four magnetic dioxides of actinides HSE06 missed the measured gap by 0.3 eV on average."}, "notes": ["The least direct gap is taken within one spin.", "Spin–orbit coupling, which is left out, splits a partly filled f shell, and may change this gap markedly.", "Coordinates of k are in the reciprocal axes of the conventional cell.", "The remaining notes are on the crystal's structure and ground state.", "A partly filled 5f shell has several states in r²SCAN, and a calculation can end in one that is up to 0.1 eV per atom above the lowest, with another gap and another ranking of the magnetic orders.", "The ground state's moments on neptunium are the spins alone, without the orbital moments that spin–orbit coupling brings. The real moments on neptunium, and their order, may be quite different, or they may vanish.", "r²SCAN puts the filled 5f levels of neptunium too high and the empty ones too low, so the real gap may be much wider than r²SCAN's, as it was by 1.5 to 2 eV in our tests of three dioxides.", "r²SCAN+rVV10 can choose the wrong magnetic order, or give one to a crystal that really has none."], "caution": "The crystal's structure or ground state is in some doubt; see the notes after the results.", "structure": {"cell": {"a": 7.424, "b": 8.146, "c": 13.071, "beta": 123.36}, "sites": [["K", "4e", 0.2127, 0.0903, 0.7487], ["Na", "2a", 0, 0, 0], ["Np", "2d", 0.5, 0, 0.5], ["Br", "4e", 0.1236, 0.1879, 0.4406], ["Br", "4e", 0.2658, 0.694, 0.443], ["Br", "4e", 0.3701, 0.0374, 0.249]], "relaxed_in": "r²SCAN+rVV10", "starting_structure": "a calculated one from the Alexandria database"}, "values": {"band_gap_eV": 3.79, "gap_type": "indirect, but nearly direct", "valence_top_at": "Γ", "conduction_bottom_at": "zone-boundary point k = (0.5, 0, 0)", "least_direct_gap_eV": 3.81, "least_direct_gap_at": "zone-boundary point k = (0.5, 0, 0)", "band_gap_with_spin_orbit_eV": null}, "ground_state": {"method": "r²SCAN+rVV10", "program": "dft", "energy_above_hull_meV_per_atom": 34, "band_gap_eV": 1.92, "band_gap_with_spin_orbit_eV": 1.75, "magnetic_order": "ferromagnetic", "kind_of_order_is_decided_in_this_method": false}, "notes_on_the_results": {"notes": ["Both edges belong to the majority spin.", "HSE06 with spin–orbit coupling isn't set up here for magnets. The change that the coupling makes in r²SCAN+rVV10 would leave a gap of 3.62 eV, but what it does to this partly filled shell there needn't hold in HSE06.", "The remaining notes are on the crystal's structure and ground state.", "The magnetic order is undecided, since the lowest states are too close to rank with confidence."]}, "run_times": {"this_property": ["HSE06 single point with band energies, 2 runs (20 atoms, 12 k-points, bands at 7 k-points, spin-polarised): 10 min each on 32 vCPUs (Intel Xeon).", "PBEsol+U single point, 3 runs (20 atoms, 4 k-points, spin-polarised): 22 s to 2.9 min each on 4 vCPUs (Intel Xeon), summing to 4.5 min.", "PBEsol+U search for the lowest filling of the orbitals (20 atoms, 4 k-points, spin-polarised, light settings): 7.0 min on 4 vCPUs (Intel Xeon).", "Together these used 12 vCPU-hours."]}}